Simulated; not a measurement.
{"formula": "Cs3AuH4", "space_group": "Imm2", "property": "refractive index and optical absorption", "method": {"name": "r²SCAN+rVV10 by independent particles, moved to HSE06's gap, without excitons, local fields, phonons or spin–orbit coupling", "program": "dft", "known_error": "In our tests on 54 crystals with direct gaps over 1.2 eV, it missed the refractive index measured below the gap by 3% on average, while Abbe numbers were about a quarter too high, and absorption near the edge was often only half the measured."}, "notes": ["If p, d or f levels of Au form a band edge, spin–orbit coupling mixes them, which can shrink the spread between polarisations.", "The onsets share the error of HSE06's gap. In our tests on 150 semiconductors to which it gave 1 to 4 eV, HSE06 missed the measured gap by 0.3 eV on average, and was up to about 1 eV too narrow in ionic ones.", "Coordinates of k are in the reciprocal axes of the conventional cell.", "The remaining notes are on the crystal's structure and ground state.", "The gap in r²SCAN+rVV10 is typically 20 to 30% too narrow, by our tests."], "structure": {"cell": {"a": 6.348, "b": 9.018, "c": 6.625}, "sites": [["Cs", "2a", 0, 0, 0], ["Cs", "4d", 0, 0.2473, 0.4576], ["Au", "2b", 0, 0.5, 0.9752], ["H", "4c", 0.2829, 0, 0.6609], ["H", "4d", 0, 0.3211, 0.8991]], "relaxed_in": "r²SCAN+rVV10", "starting_structure": "a calculated one from the Alexandria database"}, "values": {"refractive_index_at_long_wavelengths": 2.11, "electronic_permittivity": 4.47, "refractive_index_at_589_nm": 2.32, "refractive_index_at_589_nm_by_polarisation": {"along a": 2.39, "along b": 2.17, "along c": 2.38}, "birefringence_at_long_wavelengths": 0.122, "birefringence_at_589_nm": 0.214, "abbe_number": null, "onset_of_direct_absorption_at_1_per_μm_eV": 2.75, "onset_above_band_gap_eV": 0.23, "onset_of_direct_absorption_at_10_per_μm_eV": 2.95, "direct_absorption_at_589_nm_per_μm": 0, "efficiency_of_an_ideal_solar_cell_0.5_μm_thick_by_direct_absorption_percent": 7.1}, "ground_state": {"method": "r²SCAN+rVV10", "program": "dft", "energy_above_hull_meV_per_atom": 55, "magnetic_order": "none"}, "notes_on_the_results": {"notes": ["Every transition is moved up by 0.49 eV, which makes the least direct gap 2.74 eV, as in HSE06. The band gap in HSE06 is 2.52 eV, and without phonons nothing is absorbed between the two.", "The transition across r²SCAN+rVV10's least direct gap, at the zone-boundary point k = (0.5, 0, 0.5), is allowed: its Kane energy 2|p|²/m is 1.05 eV, as a mean over polarisations (0.00 along a, 3.2 along b and 0.00 along c).", "Some polarisation reaches 1 per μm at 2.74 eV, and at 2.82 eV all of them do, a spread of 0.08 eV. By axis, it is first reached at 2.82 eV along a, 2.74 eV along b and 2.78 eV along c.", "Up to 10 eV, the mean ε₂, smoothed by 0.1 eV, has peaks of 6.0 at 3.4 eV, 5.4 at 4.4 eV and 3.3 at 5.8 eV.", "The mean index rises by 0.2448 from 656 to 486 nm, for an Abbe number of 5.4, which doesn't count, since the crystal absorbs at or near those wavelengths.", "Sunlight (AM1.5G) offers 6.0 mA/cm² above the band gap of 2.52 eV, of which a film 500 nm thick on a mirror, with no reflection at its front, absorbs 3.5 by direct transitions. With only the radiative loss of a perfect absorber with that gap, a film's efficiency would be 7.1%."]}, "run_times": {"this_property": ["HSE06 single point with band energies (8 atoms, 48 k-points, bands at 6 k-points): 18 s on 16 vCPUs (Intel Xeon).", "r²SCAN+rVV10 single point with independent-particle optics (8 atoms, 108 k-points, 54-point k-mesh for the optics, 61 bands, k·p interpolation between the k-points): 32 s on 4 vCPUs (Intel Xeon).", "r²SCAN+rVV10 single point with independent-particle optics (8 atoms, 108 k-points, 1 k-point for the optics, 15 empty bands): 30 s on 4 vCPUs (Intel Xeon).", "Together these used 8.9 vCPU-minutes."]}}